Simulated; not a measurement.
{"formula": "Ce2O2S", "space_group": "P-3m1", "property": "Bader charges", "method": {"name": "r²SCAN, with Bader's analysis of the density", "program": "our DFT code", "known_error": "In our tests on over 100 crystals, our DFT code's and VASP's mean charges of an element differed by 0.01 e in the median, and by about 0.3 e at most, in perchlorates, where our DFT code's match a calculation with all the electrons."}, "notes": ["A Bader charge is not an oxidation state: in a salt it's usually smaller, and in an alloy it also counts how the atoms share the space.", "Our own script averages the atoms' charges, and gives any maximum of the density on a bond between two like atoms of a non-metal or metalloid to those atoms.", "The remaining notes are on the crystal's structure and ground state.", "r²SCAN leaves the 4f electron of trivalent Ce at the Fermi level, which can make an insulator a metal. A partly filled 4f shell has several states in r²SCAN, and a calculation can end in one that is up to 0.1 eV per atom above the lowest.", "Beside the open 4f shell of trivalent Ce, Eu or Yb, the gap in r²SCAN usually opens at the 4f levels, and was 4 to 8 times too narrow in our tests on five oxides.", "r²SCAN can choose the wrong magnetic order, or give one to a crystal that really has none."], "caution": "The crystal's structure or ground state is in some doubt; see the notes after the results.", "structure": {"cell": {"a": 3.989, "c": 6.896}, "sites": [["Ce", "2d", "1/3", "2/3", 0.2811], ["O", "2d", "1/3", "2/3", 0.6284], ["S", "1a", 0, 0, 0]], "relaxed_in": "r²SCAN", "starting_structure": "a calculated one from the Materials Project"}, "values": {"mean_charges_e": {"Ce": 2.03, "O": -1.36, "S": -1.35}, "mean_basin_volumes_Å3": {"Ce": 18.8, "O": 14.7, "S": 28.2}}, "ground_state": {"method": "r²SCAN", "program": "our DFT code", "energy_above_hull_meV_per_atom": 0, "magnetic_order": "ferromagnetic", "kind_of_order_is_decided_in_this_method": false}, "notes_on_the_results": {"notes": ["The remaining notes are on the crystal's structure and ground state.", "The magnetic order is undecided, since no other order was obtained on this structure.", "The gap depends on the order: in r²SCAN and on the same k-points, another state, with opposed spins and no net moment, has a gap that is 0.20 eV wider.", "A distortion to a lower symmetry shifts atoms by up to 0.01 Å, which is averaged out in the structure that is given."]}, "run_times": {"this_property": ["Our DFT code, r²SCAN single point with Bader charges (10 atoms, 288 k-points, spin-polarised): 4.1 min on 16 vCPUs (AMD EPYC)."]}}